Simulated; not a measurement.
{"formula": "Nd3Os4Ge13", "space_group": "Pm-3n", "property": "Bader charges", "method": {"name": "r²SCAN, with Bader's analysis of the density", "program": "our DFT code", "known_error": "In our tests on ten compounds of lanthanides with 4f in the core, our DFT code's charge on the lanthanide was 0.03 to 0.08 e higher than VASP's, and no other element's differed by more."}, "notes": ["Sites are numbered by element in the order of the structure's list, and are given only where an element's atoms differ by 0.05 e or more.", "A Bader charge is not an oxidation state: in a salt it's usually smaller, and in an alloy it also counts how the atoms share the space.", "Our own script averages the atoms' charges, and gives any maximum of the density on a bond between two like atoms of a non-metal or metalloid to those atoms.", "Electrons between the atoms, as in an electride, count as an atom's unless the density has a maximum there.", "The values leave out spin–orbit coupling.", "The remaining notes are on the crystal's structure and ground state.", "Nd is calculated as trivalent, with its 4f electrons held in the core, so their moment and levels are left out. Its PAW file is pslibrary's, regenerated with an added f projector that was set by agreement with VASP.", "The ground state's values with spin–orbit coupling are our DFT code's without it, plus the changes that VASP finds in r²SCAN, since our DFT code can't add it with our PAW files that hold 4f electrons in the core."], "values": {"mean_charges_e": {"Nd": 1.61, "Os": -0.94, "Ge": -0.08}, "charges_of_unlike_sites_e": {"Ge1": -0.25, "Ge2": -0.07}, "mean_basin_volumes_Å3": {"Nd": 18.8, "Os": 20.4, "Ge": 18.6}}, "structure": {"cell": {"a": 9.124}, "sites": [["Nd", "6c", 0.25, 0, 0.5], ["Os", "8e", 0.25, 0.25, 0.25], ["Ge", "2a", 0, 0, 0], ["Ge", "24k", 0, 0.1443, 0.291]], "relaxed_in": "r²SCAN", "starting_structure": "a calculated one from the Materials Project"}, "ground_state": {"method": "r²SCAN", "program": "our DFT code", "energy_above_hull_meV_per_atom": 66, "magnetic_order_without_4f_moments": "none"}, "run_times": {"this_property": ["Our DFT code, r²SCAN single point with Bader charges (40 atoms, 128 k-points): 74 s on 16 vCPUs (Intel Xeon)."]}}